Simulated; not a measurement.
{"formula": "CsLu7S11", "space_group": "Cmce", "property": "relaxed structure and ground state", "method": {"name": "r²SCAN+rVV10", "program": "dft", "in_general": "The crystal is relaxed with density functional theory in a plane-wave PAW code, using r²SCAN+rVV10, with spin. That is r²SCAN, a meta-GGA functional, with the nonlocal rVV10 term for dispersion forces. DFT starts from a learned potential's guess (PET-MAD or PET-OMat) where that lies near the starting structure, and from the starting structure too where the guess goes far. A few collinear magnetic orders are tried wherever a moment survives, and the relaxation keeps the starting symmetry unless such an order lowers it. All this is at 0 K, for perfectly ordered crystals, without zero-point energy, spin–orbit coupling or a Hubbard U."}, "structure": {"cell": {"a": 15.157, "b": 13.294, "c": 18.701}, "sites": [["Cs", "8f", 0, 0.0884, 0.0921], ["Lu", "8c", 0.25, 0.25, 0], ["Lu", "8d", 0.3764, 0, 0], ["Lu", "8f", 0, 0.0964, 0.6755], ["Lu", "16g", 0.127, 0.1742, 0.3269], ["Lu", "16g", 0.2434, 0.0797, 0.8409], ["S", "8e", 0.25, 0.2628, 0.25], ["S", "8f", 0, 0.0742, 0.4097], ["S", "8f", 0, 0.2377, 0.2464], ["S", "16g", 0.1263, 0.1612, 0.5824], ["S", "16g", 0.1277, 0.1727, 0.9166], ["S", "16g", 0.1294, 0.002, 0.7453], ["S", "16g", 0.2447, 0.0861, 0.4175]], "relaxed_in": "r²SCAN+rVV10", "starting_structure": "a measured one from the Crystallography Open Database", "before_relaxation": {"space_group": "Cmce", "cell": {"a": 15.228, "b": 13.357, "c": 18.777}, "sites": [["Cs", "8f", 0, 0.0896, 0.0911], ["Lu", "8c", 0.25, 0.25, 0], ["Lu", "8d", 0.3768, 0, 0], ["Lu", "8f", 0, 0.0969, 0.6758], ["Lu", "16g", 0.1271, 0.1743, 0.3265], ["Lu", "16g", 0.2432, 0.0795, 0.8411], ["S", "8e", 0.25, 0.2638, 0.25], ["S", "8f", 0, 0.0742, 0.4089], ["S", "8f", 0, 0.2363, 0.246], ["S", "16g", 0.1264, 0.1603, 0.5821], ["S", "16g", 0.1277, 0.1727, 0.9165], ["S", "16g", 0.1295, 0.0023, 0.7449], ["S", "16g", 0.2438, 0.0862, 0.4177]]}}, "values": {"volume_Å3_per_atom": 24.79, "density_g_per_cm3": 6.03, "formation_energy_eV_per_atom": -2.315, "cohesive_energy_eV_per_atom": 5.83, "band_gap_eV": 2.16, "least_direct_gap_eV": 2.25, "magnetic_order": "none"}, "measured": ["Measured at an unlisted temperature: a = 15.228 Å, b = 13.357 Å and c = 18.777 Å (Lin et al., Inorganic Chemistry, 2012; COD 4328906). The relaxed volume is 1.3% smaller. In the measured cell, the relaxed fractional coordinates put every atom within 0.03 Å of its measured place."], "notes_on_the_results": {"notes": ["Relaxed CsLu₇S₁₁: space group Cmce, 76 atoms in the primitive cell, 24.79 Å³ per atom, 6.03 g/cm³", "Neighbours: Cs has 11 S at 3.50 to 3.98 Å. Lu1, Lu2, Lu3 and Lu4 have 6 S at 2.57 to 2.81 Å [LuS₆ octahedron, angles 83 to 99°]. Lu5 has 6 S at 2.57 to 2.72 Å [LuS₆ octahedron, angles 84 to 99°]. S1 has 4 Lu (2 at 2.63 and 2 at 2.70 Å). S2 has 5 Lu (2 at 2.71, 1 at 2.77 and 2 at 2.81 Å). S3 has 3 Lu (1 at 2.57 and 2 at 2.59 Å) and 1 Cs at 3.50 Å. S4, S6 and S7 have 4 Lu at 2.64 to 2.73 Å and 1 Cs at 3.81 to 3.87 Å. S5 has 3 Lu (1 at 2.57, 1 at 2.63 and 1 at 2.64 Å) and 2 Cs at 3.97 and 3.98 Å. The shortest Lu–Lu distance is 3.41 Å.", "Formation energy: −2.315 eV per atom, from bcc Cs (space group Im-3m), hcp Lu (space group P6_3/mmc, ferromagnetic in r²SCAN+rVV10, unlike the real metal; the moments lower it by about 25 meV per atom) and orthorhombic S₈ (space group Fddd).", "Magnetism: no moments survive from a start with parallel spins.", "Band gap (r²SCAN+rVV10): 2.16 eV, indirect, from Γ to the zone-boundary point k = (1, 0, 0). The least direct gap is 2.25 eV, at the zone-boundary point k = (1, 0, 0). Here k is in the reciprocal axes of the conventional cell."]}, "run_times": {"this_calculation": ["The learned potential PET-MAD, first guess at the structure, which DFT may not use (76 atoms): 10 s on 4 vCPUs (Intel Xeon).", "r²SCAN+rVV10 single point, 2 runs (76 atoms): 58 s (8 k-points, spin-polarised) and 1.7 min (32 k-points) on 16 vCPUs.", "r²SCAN+rVV10 relaxation (76 atoms, 8 k-points, 6 steps): 79 s on 16 vCPUs (Intel Xeon).", "r²SCAN+rVV10 single point with band energies, 2 runs (76 atoms, 8 k-points): 48 s (bands at 12 k-points) and 52 s (bands at 8 k-points) on 16 vCPUs.", "Together these used 91 vCPU-minutes."]}}